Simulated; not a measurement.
{"subject": "Segregation of Cu in place of Al to the Σ3 (111)[1-10] symmetric tilt boundary of RuAl (CsCl type)", "series": ["Guests in place of Al at the Σ3 (111)[1-10] symmetric tilt boundary of RuAl (CsCl type), in which the guest changes", "Cu in place of Al at the grain boundaries of RuAl (CsCl type), in which the boundary changes"], "method": "Plane-wave PAW r²SCAN, at a cutoff of 450 eV, with no spin–orbit coupling, zero-point energy or entropy. The periodic cell has 112 sites and one guest for every 0.62 nm² of the boundary, 8.4 Å from its images. Its size is fixed, and its second boundary, whose atoms are held, is 12.5 Å away. The learned potential PET-MAD proposed forms at the boundary from 24 starts. r²SCAN relaxed 2 of those forms, mostly the likeliest to be lowest. The perfect crystal, in a cell of 128 sites, was searched likewise. Throughout, the perfect crystal included, the guest replaces one Al atom. It may prefer another sort of site, which isn't compared here. A guest beside a vacancy wasn't tried, and a large one may lie lower there. Relaxations ran to 0.015 eV/Å, looser than the program's default, on 6 k-points with a Gaussian smearing of 0.25 eV. Each energy is a single point on 39 k-points, at a smearing of 0.15 eV, with a search for lower electronic states, extrapolated to no smearing. In those the program solves a few k-points and interpolates to the rest, which isn't its default, and the search's trials take a coarser mesh. The other cells' meshes are about as dense. The other methods are such single points on r²SCAN's lowest structures, scaled to their own volume of RuAl: PBEsol (360 eV, lengths × 0.9975) and RPBE (360 eV, lengths × 1.0131). Neighbours are an element's atoms up to 1.25 times as far as its nearest. A segregation energy is a form's energy less that of the guest's lowest form in the perfect crystal, so a negative one means that the boundary binds it. Whether the guest would dissolve or precipitate isn't tested.", "known_errors": "In our tests on 6 cases in conducting compounds, twice the area moved the lowest segregation energy by 0.03 eV on average (3% of the mean size, and at most 0.05 eV), and the change in the work of separation by 0.02 eV on average (2% of the mean size, and at most 0.03 eV). Harder searches on other potentials found a form over 0.05 eV lower, in the bulk or at the boundary, in 1 of 20 random cases, and on the faces in 1 of 20. The wider cells were of NiAl, RuAl and TiN, the searches were in those, ZrN and TaN, and neither had a silicide or an antisite.", "lab_check": "Too few measurements could be compared to pass or fail our segregation energies in conducting compounds. Against the only one, a loosely measured free energy in NiAl, r²SCAN bound the guest too strongly, by 438% of the measured size.", "clean_boundary": {"method": "r²SCAN", "crystal": "CsCl type", "sigma": 3, "disorientation_deg": 60.0, "energy_J_m2": 1.557, "excess_volume_A": 0.43, "work_of_separation_J_m2": 4.41, "roomiest_hole_radius_A": 2.08, "roomiest_hole_radius_in_the_bulk_A": 1.67, "repeat_in_coincidence_cells": 1, "found_by": "A search of 1,140 trials on interatomic potentials, ranked by the learned PET-MAD, varied the grains' slide, the boundary's number of atoms and its repeat, at the crystal's composition. r²SCAN relaxed the lowest candidates, and this is the lowest of those that ended soundly, or the simplest that ties with it."}, "in_the_perfect_crystal": [{"form": "in place of Al", "r²SCAN": {"site_without_the_guest": {"neighbours": "8 Ru at a mean 2.58 Å and 6 Al at a mean 2.98 Å", "Voronoi_volume_A3": 13.3}, "guest_to_neighbours_A": {"Ru": [2.56, 2.56, 2.56, 2.56, 2.56, 2.56, 2.56, 2.56], "Al": [2.99, 2.99, 2.99, 2.99, 2.99, 2.99]}, "guest_Voronoi_volume_A3": 13.0, "largest_move_of_the_host_A": 0.02, "guest_Bader_charge_e": 0.07, "guest_Hirshfeld_moment_muB": 0.0}, "PBEsol": {"guest_Hirshfeld_moment_muB": 0.0}, "RPBE": {"guest_Hirshfeld_moment_muB": 0.0}}], "at_the_boundary": [{"form": "in place of Al, on the plane (the roomiest site)", "such_places_per_nm2": 6.49, "r²SCAN": {"site_without_the_guest": {"neighbours": "8 Ru at a mean 2.68 Å and 6 Al at a mean 3.12 Å", "Voronoi_volume_A3": 15.8}, "guest_to_neighbours_A": {"Ru": [2.64, 2.64, 2.67, 2.67, 2.67, 2.67, 2.67, 2.67], "Al": [3.12, 3.12, 3.12, 3.12, 3.12, 3.12]}, "guest_Voronoi_volume_A3": 15.7, "largest_move_of_the_host_A": 0.03, "guest_Bader_charge_e": 0.09, "guest_Hirshfeld_moment_muB": 0.0, "segregation_energy_eV": -0.65}, "PBEsol": {"guest_Hirshfeld_moment_muB": 0.0}, "RPBE": {"guest_Hirshfeld_moment_muB": 0.0}}, {"form": "in place of Al, 2.0 Å from the plane (the tightest site)", "such_places_per_nm2": 12.98, "r²SCAN": {"site_without_the_guest": {"neighbours": "7 Ru at a mean 2.54 Å and 6 Al at a mean 3.08 Å", "Voronoi_volume_A3": 14.4}, "guest_to_neighbours_A": {"Ru": [2.5, 2.5, 2.5, 2.53, 2.54, 2.54, 2.64], "Al": [3.04, 3.04, 3.04, 3.1, 3.1, 3.1, 3.77]}, "guest_Voronoi_volume_A3": 14.3, "largest_move_of_the_host_A": 0.03, "guest_Bader_charge_e": 0.06, "guest_Hirshfeld_moment_muB": 0.0, "segregation_energy_eV": -0.47}}], "lowest_form": {"segregation_energy_eV": {"r²SCAN": -0.65, "PBEsol": -0.53, "RPBE": -0.6}, "agreement": "The methods agree on the sign. In r²SCAN, PBEsol and RPBE the boundary binds the guest. They span 0.12 eV, or 18% of the largest."}, "cohesion": {"method": "The cell is parted at a weak cut, though not the weakest, by 13 Å of vacuum, with a dipole correction, and relaxed. The change in the work of separation is the guest's energy on the faces less that in its lowest form at the boundary (Rice and Wang's measure), so a positive one strengthens it and a negative one embrittles it. This is ideal brittle parting, with no plasticity, and it matters only as far as the guest gathers there. r²SCAN relaxed 3 of the potential's forms on the faces.", "lab_check": "Too few measurements could be compared to pass or fail our changes to cohesion in conducting compounds. r²SCAN had the right sign for 0 of 2 guests that mechanical tests find to strengthen NiAl's boundaries, or for 2 of 2 with the guest left where the cut finds it. No other compound was checked.", "doubts": ["Some of these results are doubtful; see the notes after them."], "with_the_guest_in_its_lowest_form_on_or_just_under_either_face": {"form": "in place of Al, in the outermost plane of a face that ends in Al", "r²SCAN": {"site_without_the_guest": {"neighbours": "4 Ru at a mean 2.50 Å and 3 Al at a mean 2.90 Å"}, "guest_to_neighbours_A": {"Ru": [2.5, 2.54, 2.54, 2.54], "Al": [2.98, 2.98, 2.98]}, "largest_move_of_the_host_A": 0.17, "guest_Bader_charge_e": 0.0, "guest_Hirshfeld_moment_muB": 0.07, "change_in_work_function_eV": -0.01}, "PBEsol": {"guest_Hirshfeld_moment_muB": 0.0}, "RPBE": {"guest_Hirshfeld_moment_muB": 0.0}}, "with_the_guest_left_where_that_cut_finds_it": "the same form", "notes_on_the_results": {"doubts": ["In r²SCAN, PBEsol and RPBE, on the faces, the cell without the guest is magnetic, and the guest can change its moments.", "So its faces are metastable, and the value of a guest that disturbs them is unsure by up to about 0.8 eV."]}}, "structure": {"about": "The lowest form at the boundary, relaxed in r²SCAN, in Å, from the guest outwards. The boundary is normal to z.", "cell": [[8.437, 0.0, 0.0], [4.219, 7.307, 0.0], [0.0, 0.0, 24.968]], "atoms": "Cu 0.00 0.00 0.00; Ru 0.00 0.00 2.64; Ru 0.00 0.00 -2.64; Ru 2.08 1.20 1.16; Ru -2.08 1.20 -1.16; Ru -2.09 1.20 1.16; Ru 2.09 1.20 -1.16; Ru 0.00 -2.41 -1.16; Ru 0.00 -2.41 1.16; Al 2.11 -1.22 1.95; Al -2.11 -1.22 -1.95; Al 0.00 2.44 1.95; Al 0.00 2.44 -1.95; Al -2.11 -1.22 1.95; Al 2.11 -1.22 -1.95; Al 4.22 0.03 0.00; Al 2.14 3.64 0.00; Al 0.00 -2.44 3.75; Al 0.00 -2.44 -3.75; Al 2.11 1.22 3.75; Al -2.11 1.22 -3.75; Al -2.11 1.22 3.75; Al 2.11 1.22 -3.75; Ru 4.22 0.01 2.61; Ru 4.22 0.01 -2.61; Ru 2.12 3.65 2.61; Ru 2.12 3.65 -2.61; Ru -4.22 -2.44 -1.15; Ru -4.22 -2.44 1.15; Ru 2.11 -1.22 4.49; Ru -2.11 -1.22 -4.49; Ru -2.11 -1.22 4.49; Ru 2.11 -1.22 -4.49; Ru 0.00 2.44 4.49; Ru 0.00 2.44 -4.49; Al 4.22 2.44 1.92; Al 4.22 2.44 -1.92; Al 0.00 0.00 5.36; Al 0.00 0.00 -5.36; Al -4.22 -2.43 -3.75; Al -4.22 -2.43 3.75; Ru 4.22 2.44 4.49; Ru 4.22 2.44 -4.49; Ru 2.11 1.22 6.24; Ru -2.11 1.22 -6.24; Ru 0.00 -2.44 6.24; Ru -2.11 1.22 6.24; Ru 0.00 -2.44 -6.24; Ru 2.11 1.22 -6.24; Al 2.11 -3.65 5.36; Al -2.11 -3.65 -5.36; Al 4.22 0.00 5.36; Al -2.11 -3.65 5.36; Al 2.11 -3.65 -5.36; Al 4.22 0.00 -5.36; Al 6.30 3.64 0.00; Al 0.00 2.43 7.12; Al 0.00 2.43 -7.12; Al 2.11 -1.22 7.12; Al -2.11 -1.22 7.12; Al -2.11 -1.22 -7.12; Al 2.11 -1.22 -7.12; Ru 6.32 3.65 2.61; Ru 6.32 3.65 -2.61; Ru -4.22 -2.44 -6.24; Ru -4.22 -2.44 6.24; Ru 0.00 0.00 7.99; Ru 0.00 0.00 -7.99; Al 4.22 2.43 7.12; Al 4.22 2.43 -7.12; Ru -2.11 3.65 7.99; Ru 2.11 3.65 -7.99; Ru 2.11 3.65 7.99; Ru -2.11 3.65 -7.99; Ru -4.22 0.00 7.99; Ru -4.22 0.00 -7.99; Al 2.11 1.22 8.73; Al -2.11 1.22 -8.73; Al -2.11 1.22 8.73; Al 2.11 1.22 -8.73; Al 0.00 -2.44 8.73; Al 0.00 -2.44 -8.73; Al -4.22 -2.44 8.73; Al -4.22 -2.44 -8.73; Ru 2.11 -1.22 9.87; Ru -2.11 -1.22 9.87; Ru 0.00 2.43 9.87; Ru -2.11 -1.22 -9.87; Ru 0.00 2.43 -9.87; Ru 2.11 -1.22 -9.87; Al 0.00 0.00 10.53; Al 0.00 0.00 -10.53; Ru 4.22 2.43 9.87; Ru 4.22 2.43 -9.87; Al -2.11 -3.65 10.53; Al 2.11 -3.65 10.53; Al 4.22 0.00 10.53; Al -2.11 -3.65 -10.53; Al 2.11 -3.65 -10.53; Al 4.22 0.00 -10.53; Ru 0.00 -2.44 11.32; Ru -2.11 1.22 11.32; Ru 2.11 1.22 11.32; Ru 0.00 -2.44 -11.32; Ru -2.11 1.22 -11.32; Ru 2.11 1.22 -11.32; Ru -4.22 -2.44 11.32; Ru -4.22 -2.44 -11.32; Al 0.00 2.44 12.48; Al -2.11 -1.22 12.48; Al 2.11 -1.22 12.48; Al 4.22 2.44 12.48"}, "run_times": ["relaxations with the learned potential PET-MAD, which propose the guest's sites, 3 runs (112 to 128 atoms): 45 to 56 s each on 16 vCPUs (AMD EPYC, Intel Xeon).", "r²SCAN relaxation, 12 runs (112 to 128 atoms): 88 to 956 s each on 8 vCPUs (AMD EPYC, Intel Xeon).", "r²SCAN single point, with a search for lower electronic states, in the DFT code (128 atoms): 162 s on 16 vCPUs (AMD EPYC).", "r²SCAN single point, with a search for lower electronic states, in the DFT code, 3 runs (112 to 128 atoms): 31 to 87 s each on one H200.", "PBEsol stresses of the perfect crystal, for its lattice, in the DFT code (2 atoms): 5 s on 16 vCPUs (AMD EPYC).", "PBEsol single point, with a search for lower electronic states, in the DFT code, 4 runs (112 to 128 atoms): 17 to 35 s each on one H200.", "RPBE stresses of the perfect crystal, for its lattice, in the DFT code (2 atoms): 5 s on 16 vCPUs (AMD EPYC).", "RPBE single point, with a search for lower electronic states, in the DFT code, 3 runs (112 to 128 atoms): 23 to 57 s each on one H200.", "RPBE single point, with a search for lower electronic states, in the DFT code (128 atoms): 21 s on one H100.", "r²SCAN single point, with a search for lower electronic states, in the DFT code, 3 runs (112 atoms): 778 to 906 s each on 8 vCPUs (AMD EPYC).", "PBEsol single point, with a search for lower electronic states, in the DFT code, 2 runs (112 atoms): 295 to 312 s each on 8 vCPUs (AMD EPYC).", "RPBE single point, with a search for lower electronic states, in the DFT code, 2 runs (112 atoms): 206 to 357 s each on 8 vCPUs (AMD EPYC)."]}